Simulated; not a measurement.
{"material": "monolayer PtTe₂ on Ti₂CCl₂", "family": "contacts to monolayer semiconductors", "design": {"channel": "1T-PtTe2", "contact": "Ti2CCl2", "face": null}, "system": "monolayer PtTe₂ on Ti₂CCl₂", "channel": "PtTe₂", "contact": "Ti₂CCl₂", "contact_structure": "chlorine-ended MXene", "contact_face": "(0001)", "method": "One unstrained sheet on a slab of the contact, relaxed in r²SCAN+rVV10 by our DFT code, with 0.1 eV of Gaussian smearing, from a structure that the learned potential PET-MAD had chosen and relaxed. The free sheet's HSE06 band edges, with spin–orbit shifts from r²SCAN in VASP, are placed by the electrostatic potential at the sheet's innermost atoms. The values are the cells' weighted mean.", "check_against_measurements": {"summary": "Against published spectra of 18 monolayers on clean conductors (such as those of Bruix et al.), hole barriers were 0.20 eV off (root mean square, and 0.64 at worst), and the change from one channel to another 0.13 eV off, while three monolayer transistors' electron barriers (Xing et al. and Liu et al.) were 0.16 to 0.63 eV under the calculated ones. The change from one contact to another is much less sure: in those spectra it was 0.23 eV off, no better than predicting no change (0.20), and in devices, mostly of thicker flakes that were calculated as one sheet, it was 0.34 eV off against 0.42, a gain that rests on one laboratory's series, with only 5 of 14 large calculated changes measured at half their size or more. One more measured contact gave no result, as its relaxation didn't settle. A later comparison, with one spectrum each of MoSSe, WSSe, PtTe₂, phosphorene, arsenene and PbI₂ (such as that of Sakano et al.), was worse: their hole barriers were 0.38 eV off (0.73 for phosphorene), and a change of channel 0.41 eV, against 0.73 for predicting none. Beyond those, only the dichalcogenides of Mo and W, PtSe₂, InSe and GaSe were compared. The other properties, the metallic compounds and most of the other contacts weren't.", "properties": {"electron barrier": {"bar": "missed, with an error of 0.23 eV in a change of contact in spectra, against 0.20 for predicting no change, though it met the bar in devices and, over all the spectra, for a change of channel", "least_change_taken_as_resolved": "0.45 eV"}, "hole barrier": {"bar": "missed, with an error of 0.23 eV in a change of contact in spectra, against 0.20 for predicting no change, though it met the bar in devices and, over all the spectra, for a change of channel", "least_change_taken_as_resolved": "0.45 eV"}}, "failed": {"a barrier's change between two contacts, against spectra": "an error in a change of 0.23 eV, against a bar of 0.40 and 0.20 for predicting no change, though it beat that against devices"}}, "limits": "This is an ideal, clean and static contact to an undoped sheet, unlike a metal that is evaporated straight onto one. The free sheet's edges are moved rigidly, which leaves out the contact's screening of the gap and the mixing of their states. Barriers read from transistors can be far lower. Only pure Fe, Co and Ni have spin, and no charge density wave is looked for, though a contact's free top layer can relax into one. The sheet can shift one thin slab's work function by up to about 0.3 eV.", "caution": "Some of these results are doubtful; see the notes after them.", "definitions": "The electron barrier is the sheet's conduction edge less the Fermi level, and the hole barrier the Fermi level less its valence edge. The spacing is between the two facing planes of atoms. The work of separation parts the two without letting either relax.", "free_sheet": {"structure": "1T", "lattice_A": [3.959, 3.959], "ionisation_energy_eV": 4.578, "electron_affinity_eV": 3.926}, "values": {"electron_barrier_eV": 0.893, "hole_barrier_eV": -0.242, "work_function_of_slab_underside_eV": 4.787, "vacuum_level_change_on_adding_sheet_eV": 0.034, "rigid_work_of_separation_J_per_m2": 0.228, "spacing_between_outer_planes_A": 3.589}, "cells": [{"contact_thickness": "2 layers", "contact_strains": [0.0245, 0.0245], "area_A2": 122.14, "weight": 1, "values": {"electron_barrier_eV": 0.893, "hole_barrier_eV": -0.242, "work_function_of_slab_underside_eV": 4.787, "vacuum_level_change_on_adding_sheet_eV": 0.034, "rigid_work_of_separation_J_per_m2": 0.228, "spacing_between_outer_planes_A": 3.589}, "largest_force_eV_per_A": 0.009, "structure_from_learned_potential": {"cell_A": [[11.876, 0.0, 0.0], [-5.938, 10.285, 0.0], [0.0, 0.0, 34.615]], "symbols": ["Te", "Pt", "Te", "Te", "Pt", "Te", "Te", "Pt", "Te", "Te", "Pt", "Te", "Te", "Pt", "Te", "Te", "Pt", "Te", "Te", "Pt", "Te", "Te", "Pt", "Te", "Te", "Pt", "Te", "Cl", "Cl", "Cl", "Cl", "Cl", "Cl", "Cl", "Cl", "Cl", "Cl", "Cl", "Cl", "Cl", "Ti", "Ti", "Ti", "Ti", "Ti", "Ti", "Ti", "Ti", "Ti", "Ti", "Ti", "Ti", "Ti", "C", "C", "C", "C", "C", "C", "C", "C", "C", "C", "C", "C", "C", "Ti", "Ti", "Ti", "Ti", "Ti", "Ti", "Ti", "Ti", "Ti", "Ti", "Ti", "Ti", "Ti", "Cl", "Cl", "Cl", "Cl", "Cl", "Cl", "Cl", "Cl", "Cl", "Cl", "Cl", "Cl", "Cl", "Cl", "Cl", "Cl", "Cl", "Cl", "Cl", "Cl", "Cl", "Cl", "Cl", "Cl", "Cl", "Cl", "Ti", "Ti", "Ti", "Ti", "Ti", "Ti", "Ti", "Ti", "Ti", "Ti", "Ti", "Ti", "Ti", "C", "C", "C", "C", "C", "C", "C", "C", "C", "C", "C", "C", "C", "Ti", "Ti", "Ti", "Ti", "Ti", "Ti", "Ti", "Ti", "Ti", "Ti", "Ti", "Ti", "Ti", "Cl", "Cl", "Cl", "Cl", "Cl", "Cl", "Cl", "Cl", "Cl", "Cl", "Cl", "Cl", "Cl"], "positions_A": [[-0.288, 1.224, 27.611], [-0.285, 3.512, 26.184], [1.697, 2.363, 24.765], [-2.264, 4.655, 27.61], [-2.264, 6.942, 26.182], [-0.278, 5.797, 24.765], [-4.244, 8.08, 27.612], [-4.247, 10.366, 26.182], [-2.266, 9.226, 24.761], [3.667, 1.226, 27.612], [3.67, 3.513, 26.185], [5.646, 2.376, 24.767], [1.692, 4.656, 27.614], [1.693, 6.941, 26.184], [3.672, 5.797, 24.762], [-0.286, 8.085, 27.612], [-0.29, 10.371, 26.184], [1.685, 9.225, 24.767], [7.629, 1.227, 27.612], [7.629, 3.515, 26.186], [9.61, 2.367, 24.775], [5.649, 4.653, 27.615], [5.65, 6.938, 26.186], [7.633, 5.803, 24.766], [3.672, 8.081, 27.615], [3.669, 10.366, 26.186], [5.647, 9.216, 24.766], [0.004, 0.009, 21.175], [3.198, 0.792, 21.187], [0.905, 3.172, 21.176], [-1.381, 5.534, 21.176], [-3.656, 7.909, 21.188], [6.403, 1.572, 21.175], [4.109, 3.95, 21.19], [1.826, 6.332, 21.189], [-0.454, 8.699, 21.187], [9.592, 2.372, 21.158], [7.306, 4.733, 21.174], [5.03, 7.119, 21.189], [2.753, 9.495, 21.174], [6.397, 8.438, 19.534], [-2.282, 9.23, 19.536], [1.373, 1.322, 19.531], [-0.913, 3.694, 19.525], [-3.199, 6.064, 19.531], [0.918, 10.019, 19.53], [4.569, 2.109, 19.534], [2.285, 4.486, 19.535], [0.002, 6.857, 19.534], [10.054, 0.528, 19.524], [7.765, 2.898, 19.524], [5.481, 5.272, 19.534], [3.202, 7.647, 19.534], [-4.11, 9.757, 18.443], [5.024, 0.262, 18.443], [2.74, 2.638, 18.442], [0.457, 5.012, 18.44], [-1.828, 7.384, 18.443], [8.222, 1.052, 18.435], [5.935, 3.426, 18.44], [3.654, 5.801, 18.444], [1.372, 8.173, 18.442], [-0.455, 1.847, 18.435], [9.133, 4.219, 18.435], [6.85, 6.591, 18.442], [4.57, 8.964, 18.44], [0.002, 0.0, 17.342], [3.197, 0.792, 17.345], [0.914, 3.167, 17.342], [-1.372, 5.541, 17.342], [-3.655, 7.912, 17.345], [6.392, 1.581, 17.342], [4.109, 3.957, 17.345], [1.826, 6.33, 17.345], [-0.458, 8.702, 17.345], [9.591, 2.374, 17.338], [7.305, 4.748, 17.342], [5.024, 7.12, 17.344], [2.74, 9.492, 17.341], [6.395, 8.439, 15.704], [-2.284, 9.23, 15.704], [1.37, 1.319, 15.704], [-0.914, 3.692, 15.704], [-3.197, 6.065, 15.704], [0.914, 10.021, 15.704], [4.568, 2.11, 15.704], [2.284, 4.483, 15.704], [0.0, 6.856, 15.704], [10.049, 0.527, 15.704], [7.765, 2.901, 15.704], [5.481, 5.274, 15.704], [3.197, 7.648, 15.704], [0.0, 0.0, 12.479], [3.197, 0.791, 12.479], [0.914, 3.164, 12.479], [-1.37, 5.538, 12.479], [-3.654, 7.911, 12.479], [6.395, 1.582, 12.479], [4.111, 3.956, 12.479], [1.827, 6.329, 12.479], [-0.457, 8.702, 12.479], [9.592, 2.373, 12.479], [7.308, 4.747, 12.479], [5.024, 7.12, 12.479], [2.741, 9.494, 12.479], [6.395, 8.439, 10.835], [-2.284, 9.23, 10.835], [1.37, 1.319, 10.835], [-0.914, 3.692, 10.835], [-3.197, 6.065, 10.835], [0.914, 10.021, 10.835], [4.568, 2.11, 10.835], [2.284, 4.483, 10.835], [0.0, 6.856, 10.835], [10.049, 0.527, 10.835], [7.765, 2.901, 10.835], [5.481, 5.274, 10.835], [3.197, 7.648, 10.835], [-4.111, 9.757, 9.74], [5.024, 0.264, 9.74], [2.741, 2.637, 9.74], [0.457, 5.01, 9.74], [-1.827, 7.384, 9.74], [8.222, 1.055, 9.74], [5.938, 3.428, 9.74], [3.654, 5.802, 9.74], [1.37, 8.175, 9.74], [-0.457, 1.846, 9.74], [9.135, 4.219, 9.74], [6.851, 6.593, 9.74], [4.568, 8.966, 9.74], [0.0, 0.0, 8.643], [3.197, 0.791, 8.643], [0.914, 3.164, 8.643], [-1.37, 5.538, 8.643], [-3.654, 7.911, 8.643], [6.395, 1.582, 8.643], [4.111, 3.956, 8.643], [1.827, 6.329, 8.643], [-0.457, 8.702, 8.643], [9.592, 2.373, 8.643], [7.308, 4.747, 8.643], [5.024, 7.12, 8.643], [2.741, 9.494, 8.643], [6.395, 8.439, 7.0], [-2.284, 9.23, 7.0], [1.37, 1.319, 7.0], [-0.914, 3.692, 7.0], [-3.197, 6.065, 7.0], [0.914, 10.021, 7.0], [4.568, 2.11, 7.0], [2.284, 4.483, 7.0], [0.0, 6.856, 7.0], [10.049, 0.527, 7.0], [7.765, 2.901, 7.0], [5.481, 5.274, 7.0], [3.197, 7.648, 7.0]]}, "structure_after_dft": {"cell_A": [[11.876, 0.0, 0.0], [-5.938, 10.285, 0.0], [0.0, 0.0, 34.615]], "symbols": ["Te", "Pt", "Te", "Te", "Pt", "Te", "Te", "Pt", "Te", "Te", "Pt", "Te", "Te", "Pt", "Te", "Te", "Pt", "Te", "Te", "Pt", "Te", "Te", "Pt", "Te", "Te", "Pt", "Te", "Cl", "Cl", "Cl", "Cl", "Cl", "Cl", "Cl", "Cl", "Cl", "Cl", "Cl", "Cl", "Cl", "Ti", "Ti", "Ti", "Ti", "Ti", "Ti", "Ti", "Ti", "Ti", "Ti", "Ti", "Ti", "Ti", "C", "C", "C", "C", "C", "C", "C", "C", "C", "C", "C", "C", "C", "Ti", "Ti", "Ti", "Ti", "Ti", "Ti", "Ti", "Ti", "Ti", "Ti", "Ti", "Ti", "Ti", "Cl", "Cl", "Cl", "Cl", "Cl", "Cl", "Cl", "Cl", "Cl", "Cl", "Cl", "Cl", "Cl", "Cl", "Cl", "Cl", "Cl", "Cl", "Cl", "Cl", "Cl", "Cl", "Cl", "Cl", "Cl", "Cl", "Ti", "Ti", "Ti", "Ti", "Ti", "Ti", "Ti", "Ti", "Ti", "Ti", "Ti", "Ti", "Ti", "C", "C", "C", "C", "C", "C", "C", "C", "C", "C", "C", "C", "C", "Ti", "Ti", "Ti", "Ti", "Ti", "Ti", "Ti", "Ti", "Ti", "Ti", "Ti", "Ti", "Ti", "Cl", "Cl", "Cl", "Cl", "Cl", "Cl", "Cl", "Cl", "Cl", "Cl", "Cl", "Cl", "Cl"], "positions_A": [[-0.293, 1.215, 27.494], [-0.291, 3.504, 26.092], [1.688, 2.358, 24.684], [-2.271, 4.65, 27.494], [-2.27, 6.934, 26.085], [-0.284, 5.79, 24.684], [-4.25, 8.073, 27.492], [-4.254, 10.357, 26.084], [-2.274, 9.218, 24.674], [3.66, 1.217, 27.492], [3.662, 3.506, 26.092], [5.638, 2.371, 24.684], [1.685, 4.649, 27.5], [1.687, 6.934, 26.092], [3.664, 5.79, 24.682], [-0.294, 8.08, 27.493], [-0.298, 10.364, 26.085], [1.68, 9.217, 24.684], [7.619, 1.22, 27.494], [7.622, 3.508, 26.092], [9.602, 2.361, 24.697], [5.641, 4.647, 27.5], [5.643, 6.931, 26.092], [7.625, 5.795, 24.684], [3.666, 8.074, 27.5], [3.662, 10.358, 26.092], [5.638, 9.209, 24.684], [0.003, 0.012, 21.09], [3.198, 0.794, 21.104], [0.903, 3.173, 21.09], [-1.382, 5.535, 21.09], [-3.657, 7.91, 21.104], [6.404, 1.574, 21.089], [4.11, 3.952, 21.105], [1.825, 6.332, 21.106], [-0.454, 8.701, 21.104], [9.592, 2.374, 21.068], [7.306, 4.734, 21.09], [5.028, 7.121, 21.105], [2.753, 9.498, 21.09], [6.395, 8.439, 19.448], [-2.284, 9.23, 19.451], [1.371, 1.322, 19.445], [-0.915, 3.694, 19.437], [-3.2, 6.064, 19.445], [0.916, 10.019, 19.444], [4.568, 2.109, 19.448], [2.283, 4.485, 19.449], [-0.001, 6.857, 19.448], [10.051, 0.528, 19.437], [7.764, 2.899, 19.437], [5.48, 5.273, 19.449], [3.199, 7.648, 19.449], [-4.11, 9.758, 18.377], [5.024, 0.263, 18.377], [2.741, 2.639, 18.377], [0.458, 5.013, 18.374], [-1.828, 7.385, 18.377], [8.222, 1.053, 18.368], [5.935, 3.428, 18.374], [3.654, 5.802, 18.378], [1.371, 8.174, 18.376], [-0.455, 1.847, 18.369], [9.133, 4.221, 18.368], [6.85, 6.593, 18.376], [4.57, 8.964, 18.374], [0.003, -0.0, 17.302], [3.198, 0.791, 17.306], [0.915, 3.166, 17.302], [-1.371, 5.54, 17.302], [-3.654, 7.912, 17.306], [6.393, 1.58, 17.302], [4.11, 3.956, 17.306], [1.828, 6.33, 17.306], [-0.457, 8.702, 17.306], [9.592, 2.374, 17.298], [7.306, 4.748, 17.302], [5.025, 7.12, 17.306], [2.741, 9.491, 17.302], [6.395, 8.439, 15.656], [-2.284, 9.23, 15.656], [1.37, 1.319, 15.656], [-0.914, 3.692, 15.656], [-3.197, 6.065, 15.656], [0.914, 10.021, 15.656], [4.568, 2.11, 15.656], [2.284, 4.483, 15.656], [0.0, 6.856, 15.656], [10.049, 0.527, 15.656], [7.765, 2.901, 15.656], [5.481, 5.274, 15.656], [3.197, 7.648, 15.656], [0.0, 0.0, 12.558], [3.197, 0.791, 12.558], [0.914, 3.164, 12.558], [-1.37, 5.538, 12.558], [-3.654, 7.911, 12.558], [6.395, 1.582, 12.558], [4.111, 3.956, 12.558], [1.827, 6.329, 12.558], [-0.457, 8.702, 12.558], [9.592, 2.373, 12.558], [7.308, 4.747, 12.558], [5.024, 7.12, 12.558], [2.741, 9.494, 12.558], [6.395, 8.439, 10.911], [-2.284, 9.23, 10.911], [1.37, 1.319, 10.911], [-0.914, 3.692, 10.911], [-3.197, 6.065, 10.911], [0.914, 10.021, 10.911], [4.568, 2.11, 10.911], [2.284, 4.483, 10.911], [0.0, 6.856, 10.911], [10.049, 0.527, 10.911], [7.765, 2.901, 10.911], [5.481, 5.274, 10.911], [3.197, 7.648, 10.911], [-4.111, 9.757, 9.84], [5.024, 0.264, 9.84], [2.741, 2.637, 9.84], [0.457, 5.01, 9.84], [-1.827, 7.384, 9.84], [8.222, 1.055, 9.84], [5.938, 3.428, 9.84], [3.654, 5.802, 9.84], [1.37, 8.175, 9.84], [-0.457, 1.846, 9.84], [9.135, 4.219, 9.84], [6.851, 6.593, 9.84], [4.568, 8.966, 9.84], [0.0, 0.0, 8.769], [3.197, 0.791, 8.769], [0.914, 3.164, 8.769], [-1.37, 5.538, 8.769], [-3.654, 7.911, 8.769], [6.395, 1.582, 8.769], [4.111, 3.956, 8.769], [1.827, 6.329, 8.769], [-0.457, 8.702, 8.769], [9.592, 2.373, 8.769], [7.308, 4.747, 8.769], [5.024, 7.12, 8.769], [2.741, 9.494, 8.769], [6.395, 8.439, 7.12], [-2.284, 9.23, 7.12], [1.37, 1.319, 7.12], [-0.914, 3.692, 7.12], [-3.197, 6.065, 7.12], [0.914, 10.021, 7.12], [4.568, 2.11, 7.12], [2.284, 4.483, 7.12], [0.0, 6.856, 7.12], [10.049, 0.527, 7.12], [7.765, 2.901, 7.12], [5.481, 5.274, 7.12], [3.197, 7.648, 7.12]]}}], "notes_on_the_results": {"notes": ["in the slab's own method the sheet's valence edge lies at −0.09 eV from the Fermi level, so with 0.1 eV of smearing holes enter that band and hold the Fermi level there; the hole barrier uses HSE06's edge with its spin–orbit shift, which lies at +0.33 eV from that one", "a negative hole barrier means that there is none, and its size is overstated, by up to 0.33 eV, since in the slab's own method, which has no spin–orbit coupling, that band begins to fill so much later"]}, "run_times": ["starting structure from the learned potential PET-MAD (157 atoms): 87 s on 16 vCPUs (AMD EPYC).", "r²SCAN+rVV10 relaxation in our DFT code (157 atoms): 933 s on 60 vCPUs (AMD EPYC).", "r²SCAN+rVV10 single point in our DFT code (157 atoms): 281 s on 60 vCPUs (AMD EPYC).", "r²SCAN+rVV10 single points on the whole and its two parts in our DFT code (157 atoms): 150 s on 60 vCPUs (AMD EPYC)."]}